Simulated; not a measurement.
{"material": "amorphous SiO₂/largely crystalline HfO₂ with an oxide layer of Po, at 10.9×10¹⁴ cations/cm²", "family": "thinner and thicker dipole layers between amorphous silica and largely crystalline hafnia", "design": {"dopant": "Po", "codopant": null, "share": 50, "cations": 12}, "added_cations_1e14_per_cm2": {"Po": 10.88}, "method": "Learned potentials made this structure. NEP89 quenched the two films, and PET-MAD relaxed them, and then, with every mass set to 25 u, melted the middle of the stack at 5000 K, held it at 3200 K for 4.5 ps, cooled it to 1400 K in 9 ps and then to 100 K, and relaxed it. r²SCAN at 500 eV (PAW, Γ point, dipole correction) then relaxed it for up to 12 steps, towards 0.12 eV/Å. Atoms tagged 0 stayed where the potentials put them, and those tagged 2 moved as one body. The undoped stacks' and crystalline oxides' values were calculated beforehand in the DFT code, with the same PAW files. A threshold shift is the vacuum step of a blank, which is the same stack with a layer of HfO₂, less this stack's. The blank's layer has as many cations as this one. What HSE06 adds to the blank is taken from a blank with eight. No cell was tested for whether bonds still join the silica to the hafnia.", "check_against_measurements": "At this dose the method failed its check. With La, Al and Y, mean shifts from the blank were 0.37 V off, where predicting no shift gives 0.29, though the three came out in the measured order. From the stack with no layer, which wasn't the check's zero, they were 0.20 V off. The measured values were interpolated or scaled from other doses, and the other elements and quantities are unchecked at this one. No measured shift was compared for Po.", "limits": "There is no silicon channel, gate metal or fixed charge, and the layer was put at the interface by hand. The potentials have no explicit long-range electrostatics. PET-MAD's energies favour large dipoles more than r²SCAN's do, so it probably exaggerates differences between layers. The slab's free faces can set its gap. The melt's height is fixed by an assumed volume for each oxide, which the added thickness mostly repeats.", "note": "This is one small glass. Its step scatters from glass to glass by 0.6 to 1.2 V, depending on the layer, so only the mean of many is a prediction. A state's shares are as the DFT code divides it among the atoms, and another division would give other shares.", "zero_of_the_shifts": "The blank only adds HfO₂ to HfO₂, which should shift nothing, yet its vacuum step lies 0.41 ± 0.05 V from that of the stack with no layer, for an unknown cause. So the zero of these shifts is unsure by about that much, and those from the blank were mostly more negative than the measured ones.", "threshold_shift_of_all_cells_V": {"mean": -0.994, "standard_error": 0.062, "cells": 125, "mean_from_the_stack_with_no_layer": -0.578}, "r2SCAN": {"vacuum_step_hafnia_less_silica_eV": -1.028, "slab_gap_eV": 2.752, "highest_filled_state_shares": {"O": 0.96, "Si": 0.0, "Hf": 0.04, "Po": 0.0}, "lowest_empty_state_shares": {"O": 0.46, "Si": 0.0, "Hf": 0.06, "Po": 0.48}, "threshold_shift_V": -0.424, "largest_force_left_eV_per_angstrom": 0.096, "dopants": {"Po": {"effective_coordination_number": 3.75, "oxygen_bond_angstrom": 2.102, "share_of_its_oxygens_on_Si": 0.29, "share_of_its_oxygens_on_Hf": 0.66}}, "Si_O_Si_bridges": 38, "oxygens_on_one_Si": 20, "O_O_bonds": 0}, "structure_from_the_learned_potentials": {"cell_angstrom": [10.5, 10.5, 31.0], "elements": "O Si O Si O O Si Si O Si O Si O O O O Si O O O O Si Si O O O Si O O O O O Si O O O O Si O O O O Si O O Si Si Si O O O Si O O Si O O O O O O Si Si O O O O O Si Si Si Si O O O O O Hf O Hf O Hf O O O O Hf O O O Hf O O O Hf Hf O O O O O Hf O O O Hf O O O O O Hf Hf Hf Hf Hf Hf O O Hf O O O O Hf Hf O Hf O O Hf O Hf O O O O Hf Hf Hf O O O O O O Po O Po Po Po Po O O O O O Po Po O O O O O O O Po O O O Po O Po Po O O O O O Po", "tags": "110001111000001110101000011001101010100010010100000011001001111111111100121211121111221212211211111221221222122112122122212212122222111122121211111111111111111111111111111111111111", "positions_angstrom": [[2.261, 8.665, 10.898], [7.608, 5.907, 15.532], [5.775, 4.204, 5.498], [0.482, 7.724, 6.141], [7.397, 4.171, 7.508], [4.827, 1.649, 10.241], [5.575, 0.224, 10.449], [1.922, 1.658, 16.221], [0.841, 1.457, 21.073], [7.151, 4.893, 6.061], [1.87, 5.605, 8.377], [2.647, 4.184, 8.387], [4.549, 8.046, 6.399], [10.038, 4.964, 7.373], [7.064, 2.662, 9.581], [9.05, 3.95, 10.63], [6.216, 6.619, 9.859], [0.224, 9.252, 5.597], [7.453, 7.706, 9.732], [6.677, 8.81, 7.512], [8.17, 6.288, 19.598], [1.114, 0.074, 6.05], [10.056, 5.0, 5.742], [2.691, 8.866, 8.302], [0.391, 0.531, 7.418], [2.864, 3.448, 9.811], [5.318, 4.101, 14.425], [0.072, 7.45, 7.717], [1.223, 1.496, 5.268], [10.286, 6.074, 9.899], [0.288, 2.14, 12.076], [8.544, 4.627, 5.237], [2.933, 9.574, 9.735], [0.797, 4.043, 5.261], [0.571, 3.884, 14.997], [3.434, 2.932, 5.553], [6.917, 10.366, 9.647], [5.918, 7.465, 7.03], [4.088, 4.281, 7.652], [10.306, 6.548, 5.259], [8.937, 6.071, 12.146], [8.363, 1.619, 7.603], [0.286, 5.98, 8.397], [8.543, 0.815, 12.061], [2.669, 10.062, 6.103], [7.439, 3.776, 10.688], [9.507, 0.617, 8.225], [7.537, 9.067, 8.858], [5.611, 6.534, 8.323], [2.092, 7.518, 6.089], [8.942, 9.605, 8.33], [4.738, 3.371, 6.455], [0.127, 4.217, 17.743], [9.925, 1.005, 9.774], [7.131, 2.637, 7.993], [1.788, 3.089, 7.515], [7.796, 8.561, 12.381], [5.706, 2.26, 7.226], [6.842, 6.506, 6.093], [0.403, 6.372, 19.346], [7.015, 3.254, 12.123], [10.002, 0.914, 11.4], [8.5, 7.289, 13.062], [0.038, 7.149, 16.977], [4.083, 4.174, 15.431], [5.203, 7.086, 11.049], [4.54, 9.583, 9.961], [2.477, 0.663, 9.979], [3.267, 2.031, 10.529], [9.927, 5.173, 11.2], [1.808, 2.898, 5.877], [3.081, 8.616, 6.737], [9.056, 5.426, 22.115], [2.084, 8.989, 25.759], [2.753, 7.181, 20.378], [5.584, 8.987, 25.755], [6.981, 8.071, 21.317], [1.514, 3.18, 13.16], [2.104, 5.301, 22.1], [3.835, 2.59, 25.321], [8.167, 1.63, 17.248], [9.212, 5.872, 18.01], [0.448, 9.792, 19.085], [7.154, 3.815, 20.568], [3.837, 4.059, 23.93], [7.337, 4.058, 23.939], [7.195, 2.733, 18.702], [2.093, 6.546, 25.703], [0.36, 1.586, 16.824], [0.334, 4.062, 23.942], [7.334, 2.585, 25.325], [5.445, 3.277, 17.973], [10.398, 8.042, 21.417], [9.084, 6.545, 25.71], [7.289, 9.977, 20.992], [9.392, 0.141, 18.025], [5.381, 6.341, 20.114], [2.546, 2.93, 17.099], [4.128, 3.278, 20.688], [2.088, 3.738, 25.751], [7.338, 1.333, 23.739], [0.474, 9.856, 21.05], [3.843, 6.587, 23.745], [0.327, 1.336, 23.744], [2.281, 5.896, 16.703], [5.587, 5.176, 24.227], [0.332, 9.308, 23.945], [7.337, 6.586, 23.748], [5.522, 10.318, 22.071], [3.833, 9.307, 23.938], [9.082, 3.737, 25.759], [4.031, 4.499, 17.329], [7.282, 1.72, 13.345], [3.836, 7.838, 25.331], [3.76, 5.308, 20.9], [0.334, 7.841, 25.338], [9.084, 5.178, 24.235], [4.62, 6.427, 17.586], [5.586, 1.294, 25.691], [7.335, 7.838, 25.335], [3.833, 1.332, 23.739], [2.365, 9.799, 21.79], [7.337, 9.305, 23.94], [5.586, 6.543, 25.704], [0.337, 6.158, 21.479], [0.333, 2.59, 25.329], [5.511, 5.052, 22.148], [5.586, 10.421, 24.222], [0.337, 6.588, 23.753], [9.082, 8.989, 25.763], [2.083, 10.425, 24.228], [5.582, 3.735, 25.752], [9.372, 3.121, 16.245], [9.474, 9.588, 16.372], [9.074, 0.021, 21.879], [6.518, 1.354, 20.201], [2.083, 1.298, 25.695], [9.083, 10.425, 24.228], [7.205, 6.094, 21.335], [2.088, 5.178, 24.229], [2.768, 4.701, 19.109], [9.081, 1.294, 25.702], [5.21, 8.978, 16.776], [0.18, 4.107, 20.568], [3.022, 2.348, 12.084], [8.179, 4.135, 17.693], [3.572, 6.101, 12.15], [0.298, 10.083, 12.081], [1.718, 7.398, 18.185], [0.956, 5.899, 15.072], [1.328, 3.176, 18.981], [9.689, 2.48, 21.461], [5.084, 5.108, 13.129], [7.552, 6.734, 16.921], [7.975, 9.795, 19.114], [5.615, 2.526, 14.22], [4.714, 9.163, 19.583], [5.938, 8.987, 13.358], [5.901, 7.711, 18.442], [9.794, 7.825, 13.902], [4.265, 10.11, 14.356], [1.931, 1.746, 14.617], [6.57, 4.713, 15.297], [2.452, 5.135, 13.749], [0.724, 4.758, 12.006], [6.74, 5.164, 10.262], [9.783, 9.837, 14.392], [8.675, 2.317, 14.591], [6.956, 10.34, 14.488], [5.821, 0.14, 12.077], [2.334, 9.731, 12.796], [2.856, 0.388, 16.697], [4.055, 8.644, 21.451], [5.759, 2.671, 21.674], [3.339, 7.81, 13.247], [7.415, 6.876, 14.227], [9.214, 1.955, 19.524], [9.113, 5.254, 15.637], [1.29, 9.324, 14.533], [4.877, 0.334, 16.125]]}, "structure_after_r2SCAN": {"cell_angstrom": [10.5, 10.5, 31.0], "elements": "O Si O Si O O Si Si O Si O Si O O O O Si O O O O Si Si O O O Si O O O O O Si O O O O Si O O O O Si O O Si Si Si O O O Si O O Si O O O O O O Si Si O O O O O Si Si Si Si O O O O O Hf O Hf O Hf O O O O Hf O O O Hf O O O Hf Hf O O O O O Hf O O O Hf O O O O O Hf Hf Hf Hf Hf Hf O O Hf O O O O Hf Hf O Hf O O Hf O Hf O O O O Hf Hf Hf O O O O O O Po O Po Po Po Po O O O O O Po Po O O O O O O O Po O O O Po O Po Po O O O O O Po", "tags": "110001111000001110101000011001101010100010010100000011001001111111111100121211121111221212211211111221221222122112122122212212122222111122121211111111111111111111111111111111111111", "positions_angstrom": [[2.218, 8.662, 10.902], [7.422, 5.827, 15.417], [5.775, 4.204, 5.498], [0.482, 7.724, 6.141], [7.397, 4.171, 7.508], [4.792, 1.643, 10.236], [5.537, 0.214, 10.42], [1.761, 1.584, 16.176], [0.677, 1.397, 20.9], [7.151, 4.893, 6.061], [1.87, 5.605, 8.377], [2.647, 4.184, 8.387], [4.549, 8.046, 6.399], [10.038, 4.964, 7.373], [7.026, 2.661, 9.578], [9.029, 3.944, 10.567], [6.191, 6.626, 9.858], [0.224, 9.252, 5.597], [7.433, 7.709, 9.734], [6.677, 8.81, 7.512], [7.936, 6.274, 19.446], [1.114, 0.074, 6.05], [10.056, 5.0, 5.742], [2.691, 8.866, 8.302], [0.391, 0.531, 7.418], [2.855, 3.456, 9.822], [5.144, 4.008, 14.312], [0.072, 7.45, 7.717], [1.223, 1.496, 5.268], [10.266, 6.095, 9.891], [0.193, 2.13, 12.1], [8.544, 4.627, 5.237], [2.896, 9.561, 9.739], [0.797, 4.043, 5.261], [0.468, 3.849, 14.948], [3.434, 2.932, 5.553], [6.885, 10.362, 9.631], [5.918, 7.465, 7.03], [4.088, 4.281, 7.652], [10.306, 6.548, 5.259], [8.941, 6.028, 12.142], [8.363, 1.619, 7.603], [0.286, 5.98, 8.397], [8.486, 0.742, 12.025], [2.669, 10.062, 6.103], [7.422, 3.784, 10.665], [9.507, 0.617, 8.225], [7.537, 9.067, 8.858], [5.611, 6.534, 8.323], [2.092, 7.518, 6.089], [8.942, 9.605, 8.33], [4.738, 3.371, 6.455], [-0.028, 4.194, 17.635], [9.912, 1.016, 9.769], [7.131, 2.637, 7.993], [1.788, 3.089, 7.515], [7.691, 8.502, 12.303], [5.706, 2.26, 7.226], [6.842, 6.506, 6.093], [0.202, 6.327, 19.24], [7.028, 3.261, 12.111], [9.954, 0.892, 11.387], [8.386, 7.241, 13.0], [-0.144, 7.072, 16.86], [3.855, 4.011, 15.262], [5.139, 7.059, 11.023], [4.501, 9.565, 9.981], [2.446, 0.654, 9.988], [3.233, 2.023, 10.527], [9.906, 5.153, 11.154], [1.808, 2.898, 5.877], [3.081, 8.616, 6.737], [8.836, 5.359, 21.952], [1.882, 8.928, 25.593], [2.564, 7.144, 20.181], [5.382, 8.926, 25.589], [6.739, 8.038, 21.139], [1.443, 3.165, 13.146], [1.905, 5.253, 21.93], [3.633, 2.529, 25.156], [7.986, 1.574, 17.136], [9.029, 5.83, 17.904], [0.275, 9.676, 18.981], [6.945, 3.759, 20.44], [3.635, 3.998, 23.765], [7.135, 3.997, 23.774], [6.999, 2.682, 18.582], [1.891, 6.485, 25.538], [0.215, 1.536, 16.818], [0.132, 4.001, 23.777], [7.132, 2.524, 25.16], [5.249, 3.194, 17.824], [10.177, 7.978, 21.266], [8.882, 6.484, 25.545], [7.092, 9.938, 20.855], [9.215, 0.098, 17.944], [5.17, 6.305, 19.969], [2.386, 2.86, 17.018], [3.906, 3.228, 20.559], [1.886, 3.677, 25.585], [7.136, 1.272, 23.574], [0.286, 9.781, 20.949], [3.641, 6.526, 23.579], [0.125, 1.275, 23.579], [2.133, 5.893, 16.616], [5.385, 5.116, 24.062], [0.13, 9.247, 23.78], [7.135, 6.525, 23.583], [5.292, 10.24, 21.898], [3.631, 9.246, 23.773], [8.88, 3.676, 25.593], [3.855, 4.448, 17.158], [7.207, 1.674, 13.273], [3.634, 7.778, 25.166], [3.566, 5.266, 20.756], [0.132, 7.78, 25.173], [8.882, 5.117, 24.069], [4.561, 6.318, 17.397], [5.384, 1.233, 25.525], [7.133, 7.777, 25.17], [3.631, 1.272, 23.574], [2.17, 9.718, 21.662], [7.135, 9.244, 23.775], [5.384, 6.482, 25.539], [0.121, 6.093, 21.359], [0.131, 2.529, 25.163], [5.311, 4.994, 21.991], [5.384, 10.36, 24.056], [0.135, 6.527, 23.588], [8.88, 8.928, 25.597], [1.881, 10.364, 24.062], [5.38, 3.674, 25.586], [9.233, 3.074, 16.17], [9.396, 9.574, 16.281], [8.883, -0.018, 21.733], [6.291, 1.3, 20.076], [1.881, 1.237, 25.53], [8.881, 10.364, 24.063], [6.992, 6.052, 21.198], [1.886, 5.117, 24.063], [2.599, 4.68, 18.958], [8.879, 1.234, 25.536], [5.126, 8.967, 16.66], [-0.008, 4.033, 20.446], [2.958, 2.309, 12.087], [8.004, 4.082, 17.598], [3.468, 6.112, 12.094], [0.259, 10.083, 12.065], [1.504, 7.381, 18.128], [0.801, 5.875, 15.023], [1.173, 3.16, 18.876], [9.534, 2.393, 21.332], [4.921, 4.993, 13.003], [7.409, 6.7, 16.779], [7.779, 9.725, 18.987], [5.527, 2.449, 14.134], [4.525, 9.098, 19.408], [5.886, 8.976, 13.314], [5.752, 7.63, 18.316], [9.609, 7.805, 13.92], [4.182, 10.108, 14.285], [1.715, 1.621, 14.566], [6.315, 4.684, 15.253], [2.317, 5.228, 13.686], [0.715, 4.697, 11.917], [6.73, 5.178, 10.272], [9.718, 9.807, 14.317], [8.605, 2.219, 14.524], [6.937, 10.282, 14.43], [5.768, 0.121, 12.05], [2.28, 9.727, 12.791], [2.723, 0.326, 16.643], [3.898, 8.616, 21.293], [5.538, 2.632, 21.525], [3.377, 7.828, 13.18], [7.248, 6.762, 14.086], [9.007, 1.879, 19.419], [8.908, 5.139, 15.495], [1.211, 9.18, 14.443], [4.717, 0.302, 16.074]]}, "run_times": ["melt and quench of 2 cells with the learned potential PET-MAD, 64 runs (180 atoms): 2,282 to 5,614 s each on 4 vCPUs (AMD EPYC, Intel Xeon).", "r²SCAN relaxation, 125 runs (180 atoms): 620 to 2,383 s each on 16 vCPUs (AMD EPYC, Intel Xeon).", "HSE06 single point, 4 runs (180 atoms): 995 to 1,113 s each on 16 vCPUs (AMD EPYC)."]}